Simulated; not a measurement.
{"formula": "K2PdBr2Cl2", "space_group": "Cmmm", "property": "electric field gradients and quadrupole couplings", "method": {"name": "r²SCAN+rVV10", "program": "dft", "known_error": "In our tests on 74 crystals, 83 quadrupole couplings of various elements lay typically 10% from the measured ones, and within 25% four times in five, though small ones can be far off."}, "notes": ["The gradients are for atoms at rest. Vzz is the tensor's principal value of largest size. A coupling is the size of eQVzz/h, for the isotope's tabulated quadrupole moment Q (Stone, IAEA, INDC(NDS)-0833, 2021).", "The remaining notes are on the crystal's structure and ground state.", "In our tests on compounds of Rh, Ir, Pd, Pt or Au with oxygen or a halogen, the gap in r²SCAN+rVV10 was typically 30 to 50% narrower than HSE06's, which may itself be too wide."], "structure": {"cell": {"a": 9.521, "b": 10.661, "c": 4.12}, "sites": [["K", "4e", 0.25, 0.25, 0], ["Pd", "2c", 0.5, 0, 0.5], ["Br", "4h", 0.2419, 0, 0.5], ["Cl", "4j", 0, 0.2828, 0.5]], "relaxed_in": "r²SCAN+rVV10", "starting_structure": "a calculated one, made by putting other elements into a structure from the Materials Project or the Crystallography Open Database and relaxing it with the learned potential PET-OMat"}, "values": {"sites": {"K": {"Vzz_1e21_V_per_m2": 0.51, "asymmetry": 0.55, "isotope": "39K", "quadrupole_coupling_size_MHz": 0.746, "highest_NQR_line_MHz": 0.392}, "Pd": {"Vzz_1e21_V_per_m2": null}, "Br": {"Vzz_1e21_V_per_m2": 37.6, "asymmetry": 0.07, "isotope": "79Br", "quadrupole_coupling_size_MHz": 280, "highest_NQR_line_MHz": 140}, "Cl": {"Vzz_1e21_V_per_m2": 16.9, "asymmetry": 0.15, "Vzz_axis": "along b (towards a neighbouring Pd)", "isotope": "35Cl", "quadrupole_coupling_size_MHz": 33.5, "highest_NQR_line_MHz": 16.8}}}, "ground_state": {"method": "r²SCAN+rVV10", "program": "dft", "energy_above_hull_meV_per_atom": 0, "magnetic_order": "none"}, "notes_on_the_results": {"notes": ["In 10²¹ V/m², Vzz comes out as −18.2 (asymmetry 0.01) at Pd. That isn't given as a value, since it's what is left of large parts that cancel, on which our codes have disagreed.", "By Löwdin's projections, Cl's p orbital along the axis of Vzz holds 1.66 electrons, and the two across it 1.95 each on average. These counts move charge from anions to cations, so they compare only between sites with like neighbours, and to about 0.03 electron. In our tests such counts followed large changes of a gradient, but not always those of about 10%."]}, "run_times": {"this_property": ["r²SCAN+rVV10 single point with electric field gradients (7 atoms, 192 k-points): 19 s on 4 vCPUs (Intel Xeon).", "r²SCAN+rVV10 single point (7 atoms, 192 k-points): 22 s on 4 vCPUs (Intel Xeon).", "Together these used 2.7 vCPU-minutes."]}}